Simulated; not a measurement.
{"formula": "Y2Pd6B", "space_group": "R-3m", "property": "plasma frequency and Fermi velocity", "method": {"name": "r²SCAN", "program": "The DFT code and BoltzTraP2 26.3.1", "known_error": "In our tests on 28 metals, its plasma frequencies missed the measured ones by 13% in the median and were mostly too high, most of all in the magnets Fe and FeSn, at 1.7 and 2.6 times the measured."}, "notes": ["BoltzTraP2 interpolated the bands from 417 irreducible k-points. The sums over the Fermi surface are at 300 K, without spin–orbit coupling. The plasma frequency is Drude's, unscreened. All electrons are taken to have one mean free path λ, which isn't calculated. Correlations that make electrons heavier are left out."], "structure": {"cell": {"a": 5.794, "c": 15.027}, "sites": [["Y", "6c", 0, 0, 0.2534], ["Pd", "18h", 0.1646, 0.8354, 0.5791], ["B", "3a", 0, 0, 0]], "relaxed_in": "r²SCAN", "starting_structure": "a calculated one from the Alexandria database"}, "values": {"plasma_frequency_eV": 3.28, "rms_fermi_velocity_1e5_m_per_s": 5.18, "resistivity_times_mean_free_path_1e-16_ohm_m2": 25.0, "lowest_plasma_frequency_eV": 3.13, "highest_plasma_frequency_eV": 3.58, "resistivity_times_mean_free_path_along_best_axis_1e-16_ohm_m2": 21.7, "resistivity_times_mean_free_path_along_worst_axis_1e-16_ohm_m2": 27.0}, "ground_state": {"method": "r²SCAN", "program": "dft", "energy_above_hull_meV_per_atom": 0, "magnetic_order": "none"}, "notes_on_the_results": {"notes": ["The plasma frequency is 3.13 eV in the ab plane and 3.58 along c, with a root mean square of 3.28. On their own k-mesh, these sums have 0.25 states per eV and atom at the Fermi level.", "The resistivity times λ is 27.0 × 10⁻¹⁶ Ω m² in the ab plane and 21.7 along c, with a harmonic mean of 25.0."]}, "run_times": {"this_property": ["r²SCAN single point with band energies (9 atoms, 7×7×7 k-mesh, bands at 65 k-points): 10 s on 4 vCPUs (AMD EPYC).", "r²SCAN single point with band energies, 4 runs (9 atoms, 7×7×7 k-mesh): from 10 s (bands at 417 k-points) to 15 s (bands at 320 k-points) on 16 vCPUs (AMD EPYC), summing to 50 s.", "BoltzTraP2, band interpolation and Boltzmann transport, 3 runs (9 atoms, 4 bands): from 3 s (65 irreducible k-points) to 5 s (417 irreducible k-points) on 4 vCPUs (AMD EPYC), summing to 13 s.", "Together these used 15 vCPU-minutes."]}}